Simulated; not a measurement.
{"formula": "BaH2Te2O8", "space_group": "P2_1/c", "property": "orbital make-up of the electronic states", "method": {"name": "r²SCAN, with Löwdin's projections of the states", "program": "our DFT code", "known_error": "In our tests on 61 crystals, our DFT code and VASP agreed within 0.05 eV on a centre and 1 point on a share nine times in ten, but another choice of orbitals often changes a share by 10 to 60% of itself, and typically moves a centre by 0.1 eV, or by 0.3 for an early metal's d and 0.7 for a metal's p."}, "notes": ["Our DFT code projects the states on free atoms' orbitals, made orthogonal by Löwdin's method, and our own script averages over energy, so counts and shares are approximate.", "A shell's centre is the mean energy of the middle 80% of its filled states, over all its element's atoms, and its marks are the means around their 10% and 90% points. Its count includes its share of the bonds, so a formally empty shell has one too.", "What a shell has below the lowest energy that is counted, as in the 2s bands of N, O and F, is left out, so its count can be short.", "Energies are from the valence-band top, and states are counted down to −12 eV, or −17 for Ba 5p and Te 5s. A shell may have gaps between its marks, so its centre is a mean and needn't be a level. Weight in a distant band can pull a mark far out, and the centre too.", "The shares of the highest filled and the lowest empty state are means over any states that are degenerate with them. Those within 0.3 eV can differ, since a flatter band nearby can outweigh that state.", "The rest of the states lies in shells that aren't named, such as most elements' outer s, or in no orbital, as between the atoms. Most metals' empty p shells aren't projected on, so their neighbours' counts and shares take in part of that weight.", "The empty d shell of Ba is projected on for the shares, and not for the counts.", "The d shell of Ba is wide enough to take in part of the neighbours' states, so its weight in the filled states can be too high.", "These states are calculated without spin–orbit coupling, which would split Ba 5p and Te 5p.", "The remaining notes are on the crystal's structure and ground state.", "The gap in r²SCAN is typically 20 to 30% too narrow, by our tests."], "values": {"filled_shells": {"Ba 5p": {"electrons_per_atom": 5.9, "centre_eV": -9.82, "lower_mark_eV": -10.1, "upper_mark_eV": -8.6}, "H 1s": {"electrons_per_atom": 0.3, "centre_eV": -6.09, "lower_mark_eV": -9.1, "upper_mark_eV": -3.5}, "Te 5s": {"electrons_per_atom": 0.7, "centre_eV": -9.62, "lower_mark_eV": -10.9, "upper_mark_eV": -7.2}, "Te 5p": {"electrons_per_atom": 1.3, "centre_eV": -5.24, "lower_mark_eV": -7.1, "upper_mark_eV": -3.0}, "O 2p": {"electrons_per_atom": 5.0, "centre_eV": -2.33, "lower_mark_eV": -6.4, "upper_mark_eV": -0.4}}, "shares_within_0.3_eV_of_the_valence_band_top_percent": {"O 2p": 97, "Ba 5d": 1, "Te 5p": 1, "the rest": 2}, "shares_within_0.3_eV_of_the_conduction_band_bottom_percent": {"O 2p": 39, "Te 5s": 29, "H 1s": 2, "Te 5p": 1, "the rest": 29}, "shares_of_the_highest_filled_state_percent": {"O 2p": 98, "the rest": 2}, "shares_of_the_lowest_empty_state_percent": {"O 2p": 35, "Te 5s": 27, "H 1s": 2, "Te 5p": 1, "the rest": 35}}, "structure": {"cell": {"a": 5.064, "b": 15.349, "c": 8.753, "beta": 90.34}, "sites": [["Ba", "4e", 0.2393, 0.1269, 0.3039], ["H", "4e", 0.0994, 0.7097, 0.4755], ["H", "4e", 0.2923, 0.5544, 0.4219], ["Te", "4e", 0.2098, 0.6529, 0.8471], ["Te", "4e", 0.2972, 0.0913, 0.8207], ["O", "4e", 0.0283, 0.6576, 0.6441], ["O", "4e", 0.0699, 0.7311, 0.3705], ["O", "4e", 0.1167, 0.0865, 0.6184], ["O", "4e", 0.1676, 0.5257, 0.349], ["O", "4e", 0.296, 0.644, 0.0488], ["O", "4e", 0.3858, 0.5446, 0.7785], ["O", "4e", 0.4199, 0.1039, 0.0159], ["O", "4e", 0.4715, 0.1999, 0.7457]], "relaxed_in": "r²SCAN", "starting_structure": "a measured one from the Crystallography Open Database"}, "ground_state": {"method": "r²SCAN", "program": "our DFT code", "energy_above_hull_meV_per_atom": 0, "magnetic_order": "none"}, "notes_on_the_results": {"notes": ["The highest energy at which Ba 5p holds most of the states is −9.45 eV, with no empty range between that and the next filled states."]}, "run_times": {"this_property": ["Our DFT code, r²SCAN single point with density of states, 2 runs (52 atoms, 45 k-points, 308-point k-mesh for the density of states): 3.2 to 3.3 min each on 16 vCPUs (AMD EPYC).", "Of these, the runs added for the analysis of the shells (methods run: r²SCAN) used 51 vCPU-minutes.", "Of these, the runs added for the analysis of the band edges (methods run: r²SCAN) used 53 vCPU-minutes.", "A calculation may also rest on runs that weren't added for it."]}}